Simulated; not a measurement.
{"formula": "LaAu4Ga4", "space_group": "P4_2/nmc", "property": "relaxed structure and formation energy", "method": {"name": "r²SCAN", "program": "our DFT code", "known_error": "On alloys and other crystals with few anions or none in our tests, it missed measured formation enthalpies by 0.05 eV per atom and volumes by 1.5% on average. Its competing phases and elements may have used any of our builds. Put on one zero, their energies agreed within 0.13 meV per atom in nine of ten, but about one magnetic run in fifty ended in another state."}, "notes": ["A learned potential took the relaxation's first steps, and DFT finished it. No distortion of lower symmetry was looked for, except any that an order of spins or orbitals brings, so the crystal may be unstable against one.", "The values with spin–orbit coupling rest on a further run, with no atom moved. All the others leave it out. In our tests on six compounds, our DFT code and VASP differed by 0.01 eV per atom on average in the coupling's effect on the formation energy.", "The hull is built from a list of measured and predicted phases of these elements, in the same method. Most of those were relaxed by a learned potential and then loosely by DFT, which in a few left the potential's cell as it was.", "In our tests the cohesive energies of 22 transition metals missed by 0.4 eV per atom on average, and a compound carries its elements' errors in proportion.", "The states at the Fermi level are averaged over about 0.1 eV.", "The formation energy is relative to double hcp La, fcc Au and α-Ga.", "Our list of phases has no other structure of this formula, so none was compared."], "values": {"formation_energy_eV_per_atom": -0.47, "energy_above_hull_meV_per_atom": 55, "cohesive_energy_eV_per_atom": 3.69, "band_gap_eV": 0.0, "states_at_fermi_level_per_eV_per_atom": 0.4, "unenhanced_sommerfeld_coefficient_mJ_per_K2_per_mol_of_atoms": 0.94, "density_g_per_cm3": 11.35, "volume_Å3_per_atom": 19.6, "magnetic_order": "none", "formation_energy_with_spin_orbit_eV_per_atom": -0.488, "band_gap_with_spin_orbit_eV": 0.0, "states_at_fermi_level_with_spin_orbit_per_eV_per_atom": 0.4, "dimensions_of_bonding": 3, "is_polar": false, "nearest_neighbours_Å": {"Au–Ga": 2.58, "La–Au": 3.31}, "neighbours": {"La": "12 Au (4 at 3.31 and 8 at 3.81 Å) and 8 Ga at 3.58 Å", "Au": "5 Ga (2 at 2.58, 1 at 2.59 and 2 at 2.70 Å), 1 Au at 2.80 Å and 3 La (1 at 3.31 and 2 at 3.81 Å) [3 more Au at 3.39 to 3.51 Å]", "Ga": "5 Au (2 at 2.58, 1 at 2.59 and 2 at 2.70 Å), 3 Ga (1 at 2.77 and 2 at 3.15 Å) and 2 La at 3.58 Å [1 more Ga at 3.54 Å]"}, "lowest_mixture_of_other_formulas": [{"formula": "LaAu3Ga3", "space_group": "Pmmn", "share_of_atoms": 0.778, "formation_energy_eV_per_atom": -0.613, "structure_is_by_analogy": true}, {"formula": "AuGa", "space_group": "Pnma", "share_of_atoms": 0.222, "formation_energy_eV_per_atom": -0.219, "structure_is_from": "the Materials Project"}], "energy_above_that_mixture_meV_per_atom": 55}, "structure": {"origin_choice": 2, "cell": {"a": 6.309, "c": 8.862}, "sites": [["La", "2a", 0.75, 0.25, 0.75], ["Au", "8g", 0.25, 0.0285, 0.5666], ["Ga", "8g", 0.25, 0.0302, 0.8584]], "relaxed_in": "r²SCAN", "before_relaxation": {"source": "a calculated one from the Alexandria database", "space_group": "P4_2/nmc", "origin_choice": 2, "cell": {"a": 6.351, "c": 8.993}, "sites": [["La", "2a", 0.75, 0.25, 0.75], ["Au", "8g", 0.25, 0.0256, 0.5633], ["Ga", "8g", 0.25, 0.0329, 0.8546]]}}, "notes_on_the_results": {"notes": ["No lower state came from starting with parallel spins."]}, "run_times": {"relaxation_and_ground_state": ["The learned potential PET-MAD, first guess at the structure, which DFT may not use (18 atoms): 13 s on 4 vCPUs (AMD EPYC).", "Our DFT code, r²SCAN single point, 4 runs (18 atoms): from 21 s (96 k-points, light settings) to 37 s (96 k-points, spin-polarised, light settings) on 4 vCPUs (Intel Xeon), summing to 1.9 min.", "Our DFT code, r²SCAN single point (18 atoms, 256 k-points): 15 s on 16 vCPUs (Intel Xeon).", "Our DFT code, r²SCAN relaxation (18 atoms, 108 k-points, 5 steps): 12 s on 16 vCPUs (Intel Xeon).", "Our DFT code, r²SCAN single point with band energies (18 atoms, 150 k-points, bands at 72 k-points): 30 s on 16 vCPUs (Intel Xeon).", "Our DFT code, r²SCAN single point with density of states (18 atoms, 64 k-points, 512-point k-mesh for the density of states): 14 s on 16 vCPUs (Intel Xeon).", "Our DFT code, r²SCAN+SOC single point with density of states (18 atoms, 64 k-points, 512-point k-mesh for the density of states): 61 s on 16 vCPUs (Intel Xeon).", "Together these used 44 vCPU-minutes."]}}